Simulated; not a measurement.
{"series": "on hydroxylated monoclinic ZrO₂(-111), with 4.5 bridging OH per nm²: first ZrL₄ binds at O–H and loses L as HL; and in this step H₂O replaces the grafted group's L with OH, releasing HL", "what_changes": "the ligand L", "about": "These values are gathered from the members' own records, and the series may have further members that aren't given here. A pair of members is compared in the methods that have both. The methods disagree on it if two put it in opposite orders, each by more than any stated margin, and it's otherwise too close to tell if one is within that margin. Signs are counted likewise. A percentage is null where the mean size is within the margin. Agreement between methods doesn't show that they're right.", "quantities": [{"quantity": "the barrier from the lowest earlier minimum on the surface to the saddle, in eV", "methods_and_checks": ["Plane-wave PAW DFT on slabs in VASP 6.6.1, with no zero-point terms. A learned potential proposed the structures, r²SCAN+rVV10 converged them, and any other method is a single point on those. This sort of step missed our check against measurements. Against 4 measured apparent activation energies, of silanes with silica's OH and of water with Al–CH₃, with zero-point terms added, r²SCAN+rVV10 was off by 0.27 eV on average (31% of their mean size), and too low in 2. On the same structures the error was 0.26 eV (30%) in HSE06-D3(BJ), 0.28 eV (33%) in rev-vdW-DF2, 0.48 eV (56%) in RPBE. Of 5 differences over 0.3 eV between those cases, r²SCAN+rVV10 had the right sign in 3, and was off by 0.45 eV (55%) on average. One reference was measured in supercritical CO₂, and one is our slope through two measured rates. No barrier of a metal precursor, or on a nitride, was checked. As a rough test of energies, one molecule's ligand exchanges in r²SCAN+rVV10 released this share of a whole cycle's measured heat, which includes the film's condensation: 72% for Al₂O₃. These checks, and any counts of repeated searches, are from calculations in our DFT code, another code. On our DFT code's structures for 81 cases, VASP's barriers and energies differed from that code's by a mean 0.016 eV in r²SCAN+rVV10 (1.4% of their mean size), by 0.009 eV or less in HSE06-D3(BJ) and RPBE (under 1%), and by 0.031 eV in rev-vdW-DF2 (3%). In the 38 quickest of 64 cases that were repeated whole, r²SCAN+rVV10's values differed by a median 0.013 eV (1%). But three of those searches ended with another path or site, and had values up to fourfold, or 1.5 eV, apart. RPBE has no dispersion term, so can put a state that dispersion binds, as it does a large adsorbed molecule, far too high. The methods' agreement is therefore also counted without it."], "members": [{"member": "Br", "note": "The path rises with no saddle."}, {"member": "NEt₂", "note": "Its own record lists a doubt. It counts from the gas bound at another site.", "r²SCAN+rVV10": 1.3, "HSE06-D3(BJ)": 1.36, "rev-vdW-DF2": 1.24, "RPBE": 1.11}, {"member": "OMe", "note": "Its own record lists a doubt. It counts from the gas bound at another site.", "r²SCAN+rVV10": 0.87, "HSE06-D3(BJ)": 0.94, "rev-vdW-DF2": 0.85, "RPBE": 0.81}, {"member": "OtBu", "note": "Its own record lists a doubt. It counts from the gas bound at another site.", "r²SCAN+rVV10": 1.05, "HSE06-D3(BJ)": 1.12, "rev-vdW-DF2": 0.99, "RPBE": 0.78}], "agreement": {"margin": 0.03, "all methods but RPBE": {"on_each_member's_sign": {"agree": 3, "disagree": 0}, "on_each_pair's_order": {"agree": 3, "disagree": 0}}, "all methods": {"on_each_member's_sign": {"agree": 3, "disagree": 0}, "on_each_pair's_order": {"agree": 2, "disagree": 0, "too_close_to_tell": 1}}, "HSE06-D3(BJ) against r²SCAN+rVV10": {"on_each_member's_sign": {"agree": 3, "disagree": 0}, "on_each_pair's_order": {"agree": 3, "disagree": 0}, "mean_difference": 0.0667, "mean_absolute_difference_as_percent_of_the_mean_size": 6.2, "mean_absolute_difference_in_changes_between_members_as_percent_of_their_mean_size": 2.3}, "rev-vdW-DF2 against r²SCAN+rVV10": {"on_each_member's_sign": {"agree": 3, "disagree": 0}, "on_each_pair's_order": {"agree": 3, "disagree": 0}, "mean_difference": -0.0467, "mean_absolute_difference_as_percent_of_the_mean_size": 4.3, "mean_absolute_difference_in_changes_between_members_as_percent_of_their_mean_size": 9.3}, "RPBE against r²SCAN+rVV10": {"on_each_member's_sign": {"agree": 3, "disagree": 0}, "on_each_pair's_order": {"agree": 2, "disagree": 0, "too_close_to_tell": 1}, "mean_difference": -0.173, "mean_absolute_difference_as_percent_of_the_mean_size": 16.1, "mean_absolute_difference_in_changes_between_members_as_percent_of_their_mean_size": 48.8}}}, {"quantity": "the largest rise on the whole way from the reactants to the products, any desorption included, in eV", "methods_and_checks": ["Plane-wave PAW DFT on slabs in VASP 6.6.1, with no zero-point terms. A learned potential proposed the structures, r²SCAN+rVV10 converged them, and any other method is a single point on those. This sort of step missed our check against measurements. Against 4 measured apparent activation energies, of silanes with silica's OH and of water with Al–CH₃, with zero-point terms added, r²SCAN+rVV10 was off by 0.27 eV on average (31% of their mean size), and too low in 2. On the same structures the error was 0.26 eV (30%) in HSE06-D3(BJ), 0.28 eV (33%) in rev-vdW-DF2, 0.48 eV (56%) in RPBE. Of 5 differences over 0.3 eV between those cases, r²SCAN+rVV10 had the right sign in 3, and was off by 0.45 eV (55%) on average. One reference was measured in supercritical CO₂, and one is our slope through two measured rates. No barrier of a metal precursor, or on a nitride, was checked. As a rough test of energies, one molecule's ligand exchanges in r²SCAN+rVV10 released this share of a whole cycle's measured heat, which includes the film's condensation: 72% for Al₂O₃. These checks, and any counts of repeated searches, are from calculations in our DFT code, another code. On our DFT code's structures for 81 cases, VASP's barriers and energies differed from that code's by a mean 0.016 eV in r²SCAN+rVV10 (1.4% of their mean size), by 0.009 eV or less in HSE06-D3(BJ) and RPBE (under 1%), and by 0.031 eV in rev-vdW-DF2 (3%). In the 38 quickest of 64 cases that were repeated whole, r²SCAN+rVV10's values differed by a median 0.013 eV (1%). But three of those searches ended with another path or site, and had values up to fourfold, or 1.5 eV, apart. RPBE has no dispersion term, so can put a state that dispersion binds, as it does a large adsorbed molecule, far too high. The methods' agreement is therefore also counted without it."], "members": [{"member": "Br", "note": "No saddle was found. Its own record lists a doubt. It counts from the gas bound at another site. Its largest rise ends at a product far above its lowest.", "r²SCAN+rVV10": 2.54, "HSE06-D3(BJ)": 2.78, "rev-vdW-DF2": 2.32, "RPBE": 1.68}, {"member": "NEt₂", "note": "Its own record lists a doubt. It counts from the gas bound at another site.", "r²SCAN+rVV10": 1.3, "HSE06-D3(BJ)": 1.36, "rev-vdW-DF2": 1.24, "RPBE": 1.11}, {"member": "OMe", "note": "Its own record lists a doubt. It counts from the gas bound at another site.", "r²SCAN+rVV10": 1.3, "HSE06-D3(BJ)": 1.25, "rev-vdW-DF2": 1.18, "RPBE": 0.81}, {"member": "OtBu", "note": "Its own record lists a doubt. It counts from the gas bound at another site.", "r²SCAN+rVV10": 1.12, "HSE06-D3(BJ)": 1.12, "rev-vdW-DF2": 0.99, "RPBE": 0.78}], "agreement": {"margin": 0.03, "all methods but RPBE": {"on_each_member's_sign": {"agree": 4, "disagree": 0}, "on_each_pair's_order": {"agree": 5, "disagree": 0, "too_close_to_tell": 1}}, "all methods": {"on_each_member's_sign": {"agree": 4, "disagree": 0}, "on_each_pair's_order": {"agree": 4, "disagree": 0, "too_close_to_tell": 2}}, "HSE06-D3(BJ) against r²SCAN+rVV10": {"on_each_member's_sign": {"agree": 4, "disagree": 0}, "on_each_pair's_order": {"agree": 5, "disagree": 0, "too_close_to_tell": 1}, "mean_difference": 0.0625, "mean_absolute_difference_as_percent_of_the_mean_size": 5.6, "mean_absolute_difference_in_changes_between_members_as_percent_of_their_mean_size": 21.8}, "rev-vdW-DF2 against r²SCAN+rVV10": {"on_each_member's_sign": {"agree": 4, "disagree": 0}, "on_each_pair's_order": {"agree": 5, "disagree": 0, "too_close_to_tell": 1}, "mean_difference": -0.133, "mean_absolute_difference_as_percent_of_the_mean_size": 8.5, "mean_absolute_difference_in_changes_between_members_as_percent_of_their_mean_size": 11.5}, "RPBE against r²SCAN+rVV10": {"on_each_member's_sign": {"agree": 4, "disagree": 0}, "on_each_pair's_order": {"agree": 4, "disagree": 0, "too_close_to_tell": 2}, "mean_difference": -0.47, "mean_absolute_difference_as_percent_of_the_mean_size": 30.0, "mean_absolute_difference_in_changes_between_members_as_percent_of_their_mean_size": 50.7}}}, {"quantity": "the saddle's energy from the gas, in eV", "methods_and_checks": ["Plane-wave PAW DFT on slabs in VASP 6.6.1, with no zero-point terms. A learned potential proposed the structures, r²SCAN+rVV10 converged them, and any other method is a single point on those. This sort of step missed our check against measurements. Against 4 measured apparent activation energies, of silanes with silica's OH and of water with Al–CH₃, with zero-point terms added, r²SCAN+rVV10 was off by 0.27 eV on average (31% of their mean size), and too low in 2. On the same structures the error was 0.26 eV (30%) in HSE06-D3(BJ), 0.28 eV (33%) in rev-vdW-DF2, 0.48 eV (56%) in RPBE. Of 5 differences over 0.3 eV between those cases, r²SCAN+rVV10 had the right sign in 3, and was off by 0.45 eV (55%) on average. One reference was measured in supercritical CO₂, and one is our slope through two measured rates. No barrier of a metal precursor, or on a nitride, was checked. As a rough test of energies, one molecule's ligand exchanges in r²SCAN+rVV10 released this share of a whole cycle's measured heat, which includes the film's condensation: 72% for Al₂O₃. These checks, and any counts of repeated searches, are from calculations in our DFT code, another code. On our DFT code's structures for 81 cases, VASP's barriers and energies differed from that code's by a mean 0.016 eV in r²SCAN+rVV10 (1.4% of their mean size), by 0.009 eV or less in HSE06-D3(BJ) and RPBE (under 1%), and by 0.031 eV in rev-vdW-DF2 (3%). In the 38 quickest of 64 cases that were repeated whole, r²SCAN+rVV10's values differed by a median 0.013 eV (1%). But three of those searches ended with another path or site, and had values up to fourfold, or 1.5 eV, apart. RPBE has no dispersion term, so can put a state that dispersion binds, as it does a large adsorbed molecule, far too high. The methods' agreement is therefore also counted without it."], "members": [{"member": "Br", "note": "The path rises with no saddle."}, {"member": "NEt₂", "note": "Its own record lists a doubt.", "r²SCAN+rVV10": 0.01, "HSE06-D3(BJ)": 0.16, "rev-vdW-DF2": 0.09, "RPBE": 0.58}, {"member": "OMe", "note": "Its own record lists a doubt.", "r²SCAN+rVV10": -0.28, "HSE06-D3(BJ)": -0.16, "rev-vdW-DF2": -0.18, "RPBE": 0.33}, {"member": "OtBu", "note": "Its own record lists a doubt.", "r²SCAN+rVV10": -0.21, "HSE06-D3(BJ)": -0.04, "rev-vdW-DF2": -0.13, "RPBE": 0.29}], "agreement": {"margin": 0.03, "all methods but RPBE": {"on_each_member's_sign": {"agree": 2, "disagree": 0, "too_close_to_tell": 1}, "on_each_pair's_order": {"agree": 3, "disagree": 0}}, "all methods": {"on_each_member's_sign": {"agree": 0, "disagree": 2, "too_close_to_tell": 1}, "on_each_pair's_order": {"agree": 2, "disagree": 1}}, "HSE06-D3(BJ) against r²SCAN+rVV10": {"on_each_member's_sign": {"agree": 2, "disagree": 0, "too_close_to_tell": 1}, "on_each_pair's_order": {"agree": 3, "disagree": 0}, "mean_difference": 0.147, "mean_absolute_difference_as_percent_of_the_mean_size": 88.0, "mean_absolute_difference_in_changes_between_members_as_percent_of_their_mean_size": 17.2}, "rev-vdW-DF2 against r²SCAN+rVV10": {"on_each_member's_sign": {"agree": 2, "disagree": 0, "too_close_to_tell": 1}, "on_each_pair's_order": {"agree": 3, "disagree": 0}, "mean_difference": 0.0867, "mean_absolute_difference_as_percent_of_the_mean_size": 52.0, "mean_absolute_difference_in_changes_between_members_as_percent_of_their_mean_size": 6.9}, "RPBE against r²SCAN+rVV10": {"on_each_member's_sign": {"agree": 0, "disagree": 2, "too_close_to_tell": 1}, "on_each_pair's_order": {"agree": 2, "disagree": 1}, "mean_difference": 0.56, "mean_absolute_difference_as_percent_of_the_mean_size": 336.0, "mean_absolute_difference_in_changes_between_members_as_percent_of_their_mean_size": 37.9}}}, {"quantity": "the adsorption energy, in eV", "methods_and_checks": ["Plane-wave PAW DFT on slabs in VASP 6.6.1, with no zero-point terms. A learned potential proposed the structures, r²SCAN+rVV10 converged them, and any other method is a single point on those. This sort of step missed our check against measurements. Against 4 measured apparent activation energies, of silanes with silica's OH and of water with Al–CH₃, with zero-point terms added, r²SCAN+rVV10 was off by 0.27 eV on average (31% of their mean size), and too low in 2. On the same structures the error was 0.26 eV (30%) in HSE06-D3(BJ), 0.28 eV (33%) in rev-vdW-DF2, 0.48 eV (56%) in RPBE. Of 5 differences over 0.3 eV between those cases, r²SCAN+rVV10 had the right sign in 3, and was off by 0.45 eV (55%) on average. One reference was measured in supercritical CO₂, and one is our slope through two measured rates. No barrier of a metal precursor, or on a nitride, was checked. As a rough test of energies, one molecule's ligand exchanges in r²SCAN+rVV10 released this share of a whole cycle's measured heat, which includes the film's condensation: 72% for Al₂O₃. These checks, and any counts of repeated searches, are from calculations in our DFT code, another code. On our DFT code's structures for 81 cases, VASP's barriers and energies differed from that code's by a mean 0.016 eV in r²SCAN+rVV10 (1.4% of their mean size), by 0.009 eV or less in HSE06-D3(BJ) and RPBE (under 1%), and by 0.031 eV in rev-vdW-DF2 (3%). In the 38 quickest of 64 cases that were repeated whole, r²SCAN+rVV10's values differed by a median 0.013 eV (1%). But three of those searches ended with another path or site, and had values up to fourfold, or 1.5 eV, apart. RPBE has no dispersion term, so can put a state that dispersion binds, as it does a large adsorbed molecule, far too high. The methods' agreement is therefore also counted without it."], "members": [{"member": "Br", "note": "Its own record lists a doubt. In its adsorbed state a bond of the surface's own has already changed. Its largest rise ends at a product far above its lowest.", "r²SCAN+rVV10": -1.41, "HSE06-D3(BJ)": -1.43, "rev-vdW-DF2": -1.3, "RPBE": -0.88}, {"member": "NEt₂", "note": "Its own record lists a doubt.", "r²SCAN+rVV10": -1.29, "HSE06-D3(BJ)": -1.2, "rev-vdW-DF2": -1.15, "RPBE": -0.52}, {"member": "OMe", "note": "Its own record lists a doubt.", "r²SCAN+rVV10": -1.15, "HSE06-D3(BJ)": -1.09, "rev-vdW-DF2": -1.03, "RPBE": -0.47}, {"member": "OtBu", "note": "Its own record lists a doubt.", "r²SCAN+rVV10": -1.26, "HSE06-D3(BJ)": -1.17, "rev-vdW-DF2": -1.12, "RPBE": -0.49}], "agreement": {"margin": 0.03, "all methods but RPBE": {"on_each_member's_sign": {"agree": 4, "disagree": 0}, "on_each_pair's_order": {"agree": 5, "disagree": 0, "too_close_to_tell": 1}}, "all methods": {"on_each_member's_sign": {"agree": 4, "disagree": 0}, "on_each_pair's_order": {"agree": 4, "disagree": 0, "too_close_to_tell": 2}}, "HSE06-D3(BJ) against r²SCAN+rVV10": {"on_each_member's_sign": {"agree": 4, "disagree": 0}, "on_each_pair's_order": {"agree": 5, "disagree": 0, "too_close_to_tell": 1}, "mean_difference": 0.055, "mean_absolute_difference_as_percent_of_the_mean_size": 5.1, "mean_absolute_difference_in_changes_between_members_as_percent_of_their_mean_size": 44.4}, "rev-vdW-DF2 against r²SCAN+rVV10": {"on_each_member's_sign": {"agree": 4, "disagree": 0}, "on_each_pair's_order": {"agree": 5, "disagree": 0, "too_close_to_tell": 1}, "mean_difference": 0.127, "mean_absolute_difference_as_percent_of_the_mean_size": 10.0, "mean_absolute_difference_in_changes_between_members_as_percent_of_their_mean_size": 13.6}, "RPBE against r²SCAN+rVV10": {"on_each_member's_sign": {"agree": 4, "disagree": 0}, "on_each_pair's_order": {"agree": 4, "disagree": 0, "too_close_to_tell": 2}, "mean_difference": 0.688, "mean_absolute_difference_as_percent_of_the_mean_size": 53.8, "mean_absolute_difference_in_changes_between_members_as_percent_of_their_mean_size": 100.0}}}, {"quantity": "the reaction energy, in eV", "methods_and_checks": ["Plane-wave PAW DFT on slabs in VASP 6.6.1, with no zero-point terms. A learned potential proposed the structures, r²SCAN+rVV10 converged them, and any other method is a single point on those. This sort of step missed our check against measurements. Against 4 measured apparent activation energies, of silanes with silica's OH and of water with Al–CH₃, with zero-point terms added, r²SCAN+rVV10 was off by 0.27 eV on average (31% of their mean size), and too low in 2. On the same structures the error was 0.26 eV (30%) in HSE06-D3(BJ), 0.28 eV (33%) in rev-vdW-DF2, 0.48 eV (56%) in RPBE. Of 5 differences over 0.3 eV between those cases, r²SCAN+rVV10 had the right sign in 3, and was off by 0.45 eV (55%) on average. One reference was measured in supercritical CO₂, and one is our slope through two measured rates. No barrier of a metal precursor, or on a nitride, was checked. As a rough test of energies, one molecule's ligand exchanges in r²SCAN+rVV10 released this share of a whole cycle's measured heat, which includes the film's condensation: 72% for Al₂O₃. These checks, and any counts of repeated searches, are from calculations in our DFT code, another code. On our DFT code's structures for 81 cases, VASP's barriers and energies differed from that code's by a mean 0.016 eV in r²SCAN+rVV10 (1.4% of their mean size), by 0.009 eV or less in HSE06-D3(BJ) and RPBE (under 1%), and by 0.031 eV in rev-vdW-DF2 (3%). In the 38 quickest of 64 cases that were repeated whole, r²SCAN+rVV10's values differed by a median 0.013 eV (1%). But three of those searches ended with another path or site, and had values up to fourfold, or 1.5 eV, apart. RPBE has no dispersion term, so can put a state that dispersion binds, as it does a large adsorbed molecule, far too high. The methods' agreement is therefore also counted without it."], "members": [{"member": "Br", "note": "Its own record lists a doubt. Its largest rise ends at a product far above its lowest.", "r²SCAN+rVV10": 0.05, "HSE06-D3(BJ)": 0.23, "rev-vdW-DF2": 0.08, "RPBE": -0.07}, {"member": "NEt₂", "note": "Its own record lists a doubt.", "r²SCAN+rVV10": -1.08, "HSE06-D3(BJ)": -0.96, "rev-vdW-DF2": -1.06, "RPBE": -2.2}, {"member": "OMe", "note": "Its own record lists a doubt.", "r²SCAN+rVV10": 0.09, "HSE06-D3(BJ)": 0.12, "rev-vdW-DF2": 0.11, "RPBE": -0.09}, {"member": "OtBu", "note": "Its own record lists a doubt.", "r²SCAN+rVV10": -0.14, "HSE06-D3(BJ)": -0.07, "rev-vdW-DF2": -0.17, "RPBE": -1.13}], "agreement": {"margin": 0.03, "all methods but RPBE": {"on_each_member's_sign": {"agree": 4, "disagree": 0}, "on_each_pair's_order": {"agree": 5, "disagree": 1}}, "all methods": {"on_each_member's_sign": {"agree": 2, "disagree": 2}, "on_each_pair's_order": {"agree": 5, "disagree": 1}}, "HSE06-D3(BJ) against r²SCAN+rVV10": {"on_each_member's_sign": {"agree": 4, "disagree": 0}, "on_each_pair's_order": {"agree": 5, "disagree": 1}, "mean_difference": 0.1, "mean_absolute_difference_as_percent_of_the_mean_size": 29.4, "mean_absolute_difference_in_changes_between_members_as_percent_of_their_mean_size": 13.5}, "rev-vdW-DF2 against r²SCAN+rVV10": {"on_each_member's_sign": {"agree": 4, "disagree": 0}, "on_each_pair's_order": {"agree": 5, "disagree": 0, "too_close_to_tell": 1}, "mean_difference": 0.01, "mean_absolute_difference_as_percent_of_the_mean_size": 7.4, "mean_absolute_difference_in_changes_between_members_as_percent_of_their_mean_size": 4.9}, "RPBE against r²SCAN+rVV10": {"on_each_member's_sign": {"agree": 2, "disagree": 2}, "on_each_pair's_order": {"agree": 5, "disagree": 0, "too_close_to_tell": 1}, "mean_difference": -0.603, "mean_absolute_difference_as_percent_of_the_mean_size": 177.2, "mean_absolute_difference_in_changes_between_members_as_percent_of_their_mean_size": 103.0}}}]}